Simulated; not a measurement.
{"what": "The passage of one Mo atom through graphene with a single C vacancy whose 3 rim atoms are replaced by N.", "series": ["Metals through graphene with a single C vacancy whose 3 rim atoms are replaced by N (the metal changes)", "Mo through openings in graphene (the opening changes)"], "method": "Plane-wave PAW DFT in our DFT code, with a smooth cutoff about 510 eV, Gaussian smearing of 0.05 eV, a dipole correction and a search for lower electronic states at each minimum and top. Structures, and every value that names no other method, are from r²SCAN+rVV10 on a shifted 2×2 k-mesh, at its own lattice constant. The values of HSE06+rVV10, rev-vdW-DF2, RPBE are single points at those structures, and not their own minima or saddles. HSE06's rVV10 has our DFT code's own fitted damping. RPBE has no dispersion. Each value under energies includes the change that r²SCAN+rVV10 gave on a shifted 4×4 k-mesh. The periodic cell is neutral, with one guest, and the sheet free-standing, with no substrate, metal film or field. Energies are static, with no zero-point or thermal terms, and with collinear spin and no spin–orbit coupling.", "search": "The learned potential PET-MAD-S 1.6 proposed the structures: it dropped the atom on up to ten spots of each face (or of one, where they're alike) and put it at 16 random places in the sheet, all within 2.3 Å of the defect's middle, and relaxed 15 ways through, of which 1 had its minima relaxed in DFT. The minima and tops given here were then relaxed in r²SCAN+rVV10, with every atom free and the cell fixed, the tops by a climbing elastic band. The atom was also dropped into the widest channel in r²SCAN+rVV10 itself. The path is the lowest over all those hops, which may be joined through copies by symmetry. Hops that looked far lower than the highest weren't climbed. No path was tried on which the atom stays behind in place of one of the sheet's, so a lower route may exist. The landings and the path were chosen on the coarser k-mesh. In choosing the deepest minimum, one more within 0.15 eV of the lowest was also compared on the finer one.", "lab_check": "The barriers are unchecked, as we found no measured one for a metal's passage through a known opening. Against related measurements, mostly on supported sheets or bulk crystals, r²SCAN+rVV10 missed two of our marks. Taking a top under the free atom's energy plus 0.3 eV as passable, it gave 4 of 5 reported outcomes (3 of them inferred with DFT's help), but not the only one that was blocked, Au at bilayer silica. For K on graphene it gave a binding 46% (0.46 eV) stronger, and a height just over 7% lower, than those on graphite, against marks of 25% and 7%. It met our marks on 6 bond lengths in graphene's holes (1.2% off on average; 4 are EXAFS fits of N-doped carbon powders) and on adatoms' sites and magnetism (5 of 6 right, but not Co's site).", "known_errors": "The search can miss a lower path or minimum. A second one, with other random starts and twice the effort, moved 5 of 58 random cases' barriers by over 0.1 eV: one down by 0.4 eV (53%), and four up by 8 to 14%. Another learned potential led DFT to a barrier over 0.1 eV lower in 2 of 27 (by 4 to 5%), and to such a deeper minimum in 1 of 28 (by 7% of its binding). Cells about twice as large moved 10 barriers by 0.05 eV on average (1.5% of their mean, but 45% of the smallest), and their binding energies by up to 7%, though the cases that depend most on the k-mesh weren't among them. In 4 cases VASP, on the same structures, differed by up to 0.02 eV in the barrier (at most 8%) and up to 0.13 eV in the binding energy (29% of that one).", "definitions": "A minimum counts if the guest has pulled none of the sheet's atoms from its place and lies within 3.1 Å of the defect's axis, or else only where no other was found. A landing is the lowest such one that an atom dropped from that side relaxed into, which can lie within the sheet, or at which the proposed paths stopped at over 0.5 Å from the middle on that side, if the way from there has the same top. A barrier is the path's top over that landing, so it leaves out the energy to get away again afterwards. The binding energy is the free atom's and the empty sheet's, less that of the deepest minimum that counts, which needn't lie on the path. A height is over the sheet's middle plane, as that lies about the atom. The solid metal is bcc Mo.", "empty_sheet": {"cell": "N3C68", "unstrained_lattice_constant_A": 2.455, "faces_are_alike": true, "widest_straight_channel_radius_to_the_nuclei_A": 1.5, "buckling_A": 0.37, "cell_moment_muB": {"r²SCAN+rVV10": 1.0, "HSE06+rVV10": 1.0, "rev-vdW-DF2": 0.68, "RPBE": 0.87}, "work_function_of_the_upper_face_eV": 4.62, "about": "This is the lowest form that was found from starts near the plain cut. One whose atoms have hopped to other sites could be lower.", "largest_move_as_the_opening_relaxed_A": 0.21}, "free_atom_moment_muB": {"r²SCAN+rVV10": 6.0, "HSE06+rVV10": 6.0, "rev-vdW-DF2": 6.0, "RPBE": 6.0}, "outcome": "In r²SCAN+rVV10 the opening holds the atom 3.7 eV more tightly than the perfect sheet does, so getting away costs more than passing.", "energies": {"barrier_from_above_eV": {"r²SCAN+rVV10": 2.6, "HSE06+rVV10": 2.81, "rev-vdW-DF2": 2.48, "RPBE": 2.43}, "binding_energy_eV": {"r²SCAN+rVV10": 4.02, "HSE06+rVV10": 3.95, "rev-vdW-DF2": 4.75, "RPBE": 3.64}, "top_over_the_free_atom_eV": {"r²SCAN+rVV10": -1.41, "HSE06+rVV10": -1.14, "rev-vdW-DF2": -2.27, "RPBE": -1.21}, "deepest_minimum_over_the_solid_metal_eV": {"r²SCAN+rVV10": 1.97}, "top_over_the_solid_metal_eV": {"r²SCAN+rVV10": 4.58}, "deepest_minimum_over_an_adatom_on_the_perfect_sheet_eV": {"r²SCAN+rVV10": -3.72, "HSE06+rVV10": -3.68, "rev-vdW-DF2": -4.4, "RPBE": -3.81}, "top_over_an_adatom_on_the_perfect_sheet_eV": {"r²SCAN+rVV10": -1.12, "HSE06+rVV10": -0.87, "rev-vdW-DF2": -1.92, "RPBE": -1.38}}, "agreement": {"barrier_from_above": "The 4 functionals span 0.38 eV (15% of r²SCAN+rVV10's value), and agree on the sign.", "binding_energy": "The 4 functionals span 1.11 eV (28% of r²SCAN+rVV10's value), and agree on the sign.", "top_over_the_free_atom": "The 4 functionals span 1.13 eV (80% of r²SCAN+rVV10's value), and agree on the sign."}, "rates": {"about": "log₁₀ of the passages a second of an atom at the upper landing, by Arrhenius's law with an assumed, and not calculated, attempt frequency of 10¹³ per second. It leaves out getting away on the far side, and the atom's leaving by easier ways.", "at_100_C": {"r²SCAN+rVV10": -22.1, "HSE06+rVV10": -25.0, "rev-vdW-DF2": -20.5, "RPBE": -19.8, "spread_in_decades": 5.1}, "at_400_C": {"r²SCAN+rVV10": -6.5, "HSE06+rVV10": -8.0, "rev-vdW-DF2": -5.6, "RPBE": -5.2, "spread_in_decades": 2.8}}, "landing_from_above": {"height_A": 1.34, "nearest_neighbours_A": {"N": [1.93, 1.93, 1.93]}, "guest_hirshfeld_moment_muB": 1.86, "guest_bader_charge_e": 1.32, "largest_move_of_a_sheet_atom_A": 0.78, "cell_moment_muB": {"r²SCAN+rVV10": 1.0, "HSE06+rVV10": 1.0, "rev-vdW-DF2": 1.0, "RPBE": 1.0}, "work_function_of_the_upper_face_eV": 3.64}, "top_of_the_path": {"height_A": 1.12, "nearest_neighbours_A": {"N": [1.84, 1.96, 2.01], "C": [2.47]}, "guest_hirshfeld_moment_muB": 1.92, "guest_bader_charge_e": 1.44, "sheet_bonds_opened": ["C–N from 1.34 to 1.92 Å"], "largest_move_of_a_sheet_atom_A": 1.67, "cell_moment_muB": {"r²SCAN+rVV10": 1.01, "HSE06+rVV10": 3.0, "rev-vdW-DF2": 1.01, "RPBE": 1.02}, "about_the_moments": "On so coarse a k-mesh a hybrid can give a sheet with little or no gap a false moment.", "work_function_of_the_upper_face_eV": 3.84, "energy_of_bending_the_sheet_alone_eV": 4.13}, "path": {"about": "From above to below, in r²SCAN+rVV10, without the finer mesh. Energies count from the landing from above, and the images' include the smearing's entropy.", "steps": [{"minimum_eV": 0.0, "height_A": 1.34, "nearest_neighbours_A": {"N": [1.93, 1.93, 1.93]}}, {"hop": "climbed", "top_eV": 2.63, "images_height_A": [1.34, 1.31, 1.12, 0.98, 0.72, 0.67], "images_eV": [0.0, 0.21, 2.63, 0.69, 0.15, 0.05], "images_cell_moment_muB": [1.0, 1.0, 1.0, 1.0, 1.0, 1.0]}, {"minimum_eV": 0.05, "height_A": 0.67, "nearest_neighbours_A": {"N": [1.78, 2.09, 2.17], "C": [2.04, 2.05]}}, {"hop": "climbed", "top_eV": 1.6, "images_height_A": [0.67, 0.4, -0.57, -1.0, -1.2, -1.34], "images_eV": [0.05, 0.35, 1.03, 1.6, 0.33, 0.0], "images_cell_moment_muB": [1.0, 1.0, 1.0, 3.0, 3.0, 1.0]}, {"minimum_eV": 0.0, "height_A": -1.34, "nearest_neighbours_A": {"N": [1.93, 1.93, 1.93]}}], "crosses_this_far_from_the_axis_A": 0.7}, "structures": {"about": "Cartesian positions in Å, from r²SCAN+rVV10, of the guest and of 24 of the sheet's atoms about its way.", "cell": [[14.728, 0.0, 0.0], [-7.364, 12.755, 0.0], [0.0, 0.0, 14.0]], "empty": ["N 1.30 -0.75 -0.04", "C -1.17 2.14 -0.05", "N -0.01 1.50 -0.17", "C -1.22 3.56 -0.01", "C 1.27 -2.08 0.02", "C 2.47 -2.84 0.02", "C 2.44 -0.06 -0.05", "C 3.70 -0.72 -0.03", "C 1.16 2.13 -0.10", "C 2.41 1.39 -0.09", "C 0.00 4.27 -0.02", "C 1.22 3.56 -0.03", "C 3.70 -2.13 0.00", "C 3.64 2.10 -0.06", "C -3.69 -0.72 0.01", "C -3.69 -2.13 0.02", "C -2.47 -2.83 0.03", "C -2.44 -0.05 0.07", "N -1.30 -0.74 0.20", "C -3.65 2.10 0.01", "C -2.41 1.39 0.01", "C 0.00 -4.20 0.05", "C -1.26 -2.08 0.10", "C 0.00 -2.78 0.07"], "landing_from_above": ["Mo 0.00 0.00 1.67", "N 1.39 -0.80 0.60", "C -1.22 2.18 0.27", "N 0.00 1.60 0.60", "C -1.23 3.56 0.05", "C 1.28 -2.14 0.28", "C 2.47 -2.85 0.06", "C 2.49 -0.03 0.27", "C 3.70 -0.72 0.05", "C 1.22 2.18 0.27", "C 2.43 1.40 0.22", "C 0.00 4.27 0.01", "C 1.23 3.56 0.05", "C 3.70 -2.14 0.01", "C 3.66 2.11 0.04", "C -3.70 -0.72 0.05", "C -3.70 -2.14 0.01", "C -2.47 -2.85 0.05", "C -2.49 -0.03 0.27", "N -1.39 -0.80 0.60", "C -3.66 2.11 0.04", "C -2.43 1.40 0.22", "C 0.00 -4.23 0.05", "C -1.28 -2.14 0.27", "C 0.00 -2.80 0.23"], "top_of_the_path": ["Mo 0.27 0.09 1.50", "N 1.37 -0.76 0.12", "C -1.36 2.24 0.68", "N -0.35 1.82 1.43", "C -1.29 3.60 0.31", "C 1.28 -2.12 0.00", "C 2.47 -2.84 -0.19", "C 2.53 -0.04 -0.03", "C 3.73 -0.73 -0.22", "C 1.28 2.09 0.46", "C 2.48 1.37 0.16", "C -0.02 4.25 0.29", "C 1.22 3.50 0.32", "C 3.71 -2.14 -0.26", "C 3.70 2.10 0.00", "C -3.68 -0.71 0.10", "C -3.69 -2.13 0.08", "C -2.46 -2.84 0.12", "C -2.47 -0.02 0.36", "N -1.33 -0.76 0.64", "C -3.69 2.12 0.05", "C -2.48 1.42 0.35", "C 0.00 -4.22 -0.01", "C -1.26 -2.11 0.29", "C 0.01 -2.79 0.13"]}, "run_times": ["relaxation with r²SCAN+rVV10 in our DFT code (2 atoms): 4 s on 8 vCPUs (AMD EPYC).", "starting structures, relaxed by the learned potential PET-MAD-S 1.6 (71 atoms): 63 s on 4 vCPUs (AMD EPYC).", "r²SCAN+rVV10 relaxations in our DFT code, with searches for lower electronic states, 8 runs (71 to 72 atoms): 146 to 316 s each on 16 vCPUs (AMD EPYC).", "a search for resting places and paths, by the learned potential PET-MAD-S 1.6 (72 atoms): 875 s on 8 vCPUs (Intel Xeon).", "r²SCAN+rVV10 climbing elastic band in our DFT code, with a search for lower electronic states at its top, 2 runs (72 atoms): 883 to 1,415 s each on 16 vCPUs (AMD EPYC).", "single points in our DFT code, with searches for lower electronic states, by r²SCAN+rVV10, rev-vdW-DF2, RPBE, 5 runs (1 to 72 atoms): 44 to 485 s each on 16 vCPUs (AMD EPYC, Intel Xeon).", "HSE06+rVV10 single point in our DFT code, started from r²SCAN+rVV10's, with searches for lower electronic states, 4 runs (1 to 72 atoms): 12 to 43 s each on one H200.", "single points in our DFT code, with searches for lower electronic states, by r²SCAN+rVV10 (71 atoms): 213 s on 16 vCPUs (AMD EPYC).", "r²SCAN+rVV10 relaxation of the solid metal in our DFT code (1 atoms): 9 s on 8 vCPUs (AMD EPYC)."]}